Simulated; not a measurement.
{"formula": "LaY6Te8", "space_group": "Fm-3m", "property": "optical response and colour of a metal", "method": {"name": "r²SCAN+rVV10", "program": "dft", "known_error": "In our tests on 21 metals, its reflectance near 633 nm missed the measured one by 4 percentage points in the median, but by 19 to 28 in copper, TiN and AuAl₂, and in an earlier test by 38 in VN."}, "notes": ["The spectrum is that of independent particles, without local fields or spin–orbit coupling. The free electrons' damping isn't calculated, but taken as 0.1 eV. The transitions between bands are smeared by 0.1 eV, and their lifetimes, which would smooth peaks and dips, are left out.", "A reflectance is a flat surface's at normal incidence, and the colour is that of its mirror reflection in daylight. They and ε are means over polarisations. The film is free-standing and has that mean ε, and the sunlight is AM1.5G. The sphere is far smaller than the wavelength, and a value for a range is a mean over photon energy. The dip is the lowest clear local minimum from 390 to 750 nm, and its place is only rough.", "r²SCAN+rVV10 misplaces the f levels of La, so the transitions from or to them are unreliable.", "The lowest plasmon is taken as the first energy at which ε₁ rises through zero with an ε₂ under 2, or under 5 if that zero is sharp. The strongest peak of energy loss can lie far higher. Over 8 eV ε₁ often grazes zero, so the plasmon can be many eV wide, and another zero could have counted. Its energy hasn't been tested against measurement."], "values": {"unscreened_plasma_energy_of_free_electrons_eV": 3.91, "lowest_plasmon_eV": 15.71, "interband_onset_eV": null, "reflectance_percent": {"450 nm": 23, "550 nm": 19, "633 nm": 12, "650 nm": 11}, "permittivity_at_633_nm": {"ε1": 2.7, "ε2": 2.1}, "dip_in_reflectance": {"wavelength_nm": 660, "reflectance_percent": 11}, "interband_ε2": {"0.5 eV": 16, "0.75 eV": 4.4, "1 eV": 2.0, "1.25 eV": 1.4, "1.5 eV": 1.6, "2 eV": 1.9, "3 eV": 4.5, "5 eV": 9.2}, "colour_CIELAB": {"L*": 49, "a*": -9, "b*": -10, "C*": 14}, "sunlight_absorbed_by_an_opaque_piece_percent": 56, "daylight_through_a_10_nm_film_percent": 72, "absorption_of_a_small_sphere_in_water_um2_per_um3": {"400 to 700 nm": 12, "700 to 1350 nm": 26}, "mean_interband_ε2_from_800_to_2500_nm": 3.7}, "structure": {"cell": {"a": 12.274}, "sites": [["La", "4a", 0, 0, 0], ["Y", "24d", 0, 0.25, 0.25], ["Te", "8c", 0.25, 0.25, 0.25], ["Te", "24e", 0.2633, 0, 0]], "relaxed_in": "r²SCAN+rVV10", "starting_structure": "a calculated one from the Alexandria database"}, "ground_state": {"method": "r²SCAN+rVV10", "program": "dft", "energy_above_hull_meV_per_atom": 31, "magnetic_order": "none"}, "notes_on_the_results": {"notes": ["The mean ε₁ first rises through zero at 1.65 eV, but with an ε₂ of 2.1 that is too damped to count as a plasmon. With such a loss a zero counts only if its width is under a fifth of its energy, and this one's width is 0.39 eV. The lowest zero that is sharp, or has little loss, is the plasmon at 15.71 eV.", "Up to 8 eV, the mean ε₂ of the transitions between bands has a local peak of 9.4 at 5.1 eV. It is already over 1 at 0.3 eV, the lowest energy that is looked at, so no onset is given. A clear window, in which it stays under 1 just above the plasmon, is looked for only where the plasmon lies under 5 eV.", "Between 0.5 and 5 eV, a small sphere of it in water absorbs with its most prominent peak at 1.40 eV, where its cross-section for each volume is 75 μm² per μm³ and ε is −3.5 + 2.0i. The sphere's plasmon needs ε₁ near −3.5 and a small ε₂."]}, "run_times": {"this_property": ["r²SCAN+rVV10 single point with independent-particle optics (15 atoms, 5×5×5 k-mesh, 270 bands, k·p interpolation between the k-points): 1.8 min on 4 vCPUs (AMD EPYC)."]}}